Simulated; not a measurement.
{"formula": "Cs2Ag2HfTe4", "space_group": "C222", "property": "refractive index and optical absorption", "method": {"name": "r²SCAN+rVV10 by independent particles, moved to HSE06's gap, without excitons, local fields, phonons or spin–orbit coupling", "program": "dft", "known_error": "In our tests on 54 crystals with direct gaps over 1.2 eV, it missed the refractive index measured below the gap by 3% on average, while Abbe numbers were about a quarter too high, and absorption near the edge was often only half the measured."}, "notes": ["If p, d or f levels of Te form a band edge, spin–orbit coupling mixes them, which can brighten a weak or forbidden transition, though not one that parity forbids, and can shrink the spread between polarisations.", "The onsets share the error of HSE06's gap. In our tests on nine compounds of Cu with an early transition metal, HSE06 was usually too wide, by 0.3 eV on average, and in two such oxides of Ag it was within 0.25.", "Coordinates of k are in the reciprocal axes of the conventional cell.", "The remaining notes are on the crystal's structure and ground state.", "r²SCAN+rVV10 puts Cu's and Ag's filled d levels too high, so such a compound's gap is typically 0.6 to 1.1 eV too narrow, and can close."], "structure": {"cell": {"a": 6.541, "b": 15.196, "c": 6.534}, "sites": [["Cs", "4k", 0.25, 0.25, 0.2612], ["Ag", "2a", 0, 0, 0], ["Ag", "2c", 0.5, 0, 0.5], ["Hf", "2b", 0, 0.5, 0], ["Te", "8l", 0.2405, 0.3943, 0.7608]], "relaxed_in": "r²SCAN+rVV10", "starting_structure": "a calculated one, made by putting other elements into a structure from the Materials Project or the Crystallography Open Database and relaxing it with the learned potential PET-OMat"}, "values": {"refractive_index_at_long_wavelengths": 2.45, "electronic_permittivity": 6.02, "refractive_index_at_589_nm": 2.7, "refractive_index_at_589_nm_by_polarisation": {"along a": 2.72, "along b": 2.69, "along c": 2.7}, "birefringence_at_long_wavelengths": 0.024, "birefringence_at_589_nm": 0.03, "abbe_number": null, "onset_of_direct_absorption_at_1_per_μm_eV": 2.7, "onset_above_band_gap_eV": 0.6, "onset_of_direct_absorption_at_10_per_μm_eV": 3.0, "direct_absorption_at_589_nm_per_μm": 0, "efficiency_of_an_ideal_solar_cell_0.5_μm_thick_by_direct_absorption_percent": 7.2}, "ground_state": {"method": "r²SCAN+rVV10", "program": "dft", "energy_above_hull_meV_per_atom": 0, "magnetic_order": "none"}, "notes_on_the_results": {"notes": ["Every transition is moved up by 0.45 eV, which makes the least direct gap 2.56 eV, as in HSE06. The band gap in HSE06 is 2.10 eV, and without phonons nothing is absorbed between the two.", "The transition across r²SCAN+rVV10's least direct gap, at the zone-boundary point k = (0, 0, 0.5), is weak: its Kane energy 2|p|²/m is 0.40 eV, as a mean over polarisations (1.2 along a, 0.00 along b and 0.00 along c). The first transition at that point whose mean Kane energy is 1 eV or more lies 1.27 eV higher.", "Some polarisation reaches 1 per μm at 2.59 eV, and at 2.88 eV all of them do, a spread of 0.29 eV. By axis, it is first reached at 2.59 eV along a, 2.88 eV along b and 2.77 eV along c.", "Up to 10 eV, the mean ε₂, smoothed by 0.1 eV, has peaks of 9.4 at 3.6 eV, 8.1 at 4.5 eV and 6.7 at 6.1 eV.", "The mean index rises by 0.2958 from 656 to 486 nm, for an Abbe number of 5.8, which doesn't count, since the crystal absorbs at or near those wavelengths.", "Sunlight (AM1.5G) offers 12.4 mA/cm² above the band gap of 2.10 eV, of which a film 500 nm thick on a mirror, with no reflection at its front, absorbs 4.4 by direct transitions. With only the radiative loss of a perfect absorber with that gap, a film's efficiency would be 7.2%. With so indirect a gap a real film also absorbs with a phonon's help, as silicon does, and could be far more efficient."]}, "run_times": {"this_property": ["HSE06 single point with band energies (9 atoms, 36 k-points, bands at 4 k-points): 59 s on 16 vCPUs (Intel Xeon).", "r²SCAN+rVV10 single point with independent-particle optics (9 atoms, 75 k-points, 134 bands, k·p interpolation between the k-points): 86 s on 4 vCPUs (Intel Xeon).", "r²SCAN+rVV10 single point with independent-particle optics (9 atoms, 75 k-points, 1 k-point for the optics, 24 empty bands): 55 s on 4 vCPUs (Intel Xeon).", "Together these used 25 vCPU-minutes."]}}